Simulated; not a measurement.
{"material": "amorphous B₀.₉Si₀.₁O₀.₃₄N₀.₈ on 4H-SiC", "family": "amorphous insulators on GaN and silicon carbide", "design": {"channel": "4H-SiC", "host": "B", "guest": "Si", "share": 0.1, "nitrogen": 0.7}, "what": "one periodic stack of amorphous B₀.₉Si₀.₁O₀.₃₄N₀.₈ and 4H-SiC(0001), with two interfaces", "formula": "B61C120H24N61O26Si127", "method": "Quenched from the melt with the learned potential PET-MAD, and partly relaxed in r²SCAN with the channel's inner planes held. The barriers use this stack's line-up, HSE06 edges for the channel, and dielectric-dependent PBE0 edges for the vibrating glass. The channel is two mirrored halves, whose backs are capped with hydrogen and face each other across a gap.", "check_against_measurements": {"summary": "Barriers for holes were compared with 18 photoemission values from three groups, mostly of simple oxides on GaN. A change of insulator within one group's values was 0.63 eV off, against 1.03 eV for predicting no change, but among the metal oxides alone it was hardly better than predicting no change. Barriers for electrons failed the same check (1.6 eV off, no better than no change), and oxynitrides, the interface's own dipole and the other properties are unchecked.", "properties": {"barrier for holes": {"bar": "missed, with an error in a change of 0.63 eV, where 0.5 was allowed and predicting no change gives 1.03", "least_change_taken_as_resolved": "0.65 eV"}}, "failed": {"barrier for electrons": "an error in a change of 1.63 eV, against a bar of 0.50 and 1.60 for predicting no change"}}, "known_limit": "Against 12 measured cases on GaN and SiC, ten of this method's conduction edges were within about 0.8 eV, as often high as low. MgO's was about 3 eV too low, and that of an oxide of Al and Ti 1.5 eV too high. So a change in the barrier for electrons between insulators was no better than predicting none.", "caveats": ["By our own rule, a cell is partly crystallised if its cations' strongest Bragg peak is over half a perfect crystal's. Glassy ones have 0.15 to 0.4 of it, and some lie between.", "The hybrid's gaps of these glasses can miss those of real films by about 2 eV either way. Silica's is 9.9 eV against a measured 8.9 (Afanas'ev and Stesmans, 2000), and MgO's barriers on GaN are 2.3 eV for holes and 0.1 for electrons, against a measured 1.2 and 2.8 (Supardan and colleagues, 2019)."], "quench_ps": 13.8, "partly_crystallised": false, "strongest_bragg_peak_of_the_cations": 0.158, "barriers_ev": {"electrons": null, "holes": null}, "r2scan_gap_at_one_k_point_ev": 0.082, "largest_force_left_ev_angstrom": 0.14, "structure_from_learned_potential": {"lattice_angstrom": [[9.228, 5.328, 0.0], [-9.228, 5.328, 0.0], [0.0, 0.0, 45.526]], "sites_fractional": [["Si", 0.0102, 0.5049, 0.6038], ["Si", 0.1575, 0.8339, 0.5992], ["Si", 0.0066, 0.0027, 0.5996], ["Si", 0.169, 0.3291, 0.6024], ["Si", 0.3246, 0.6731, 0.6009], ["Si", 0.3435, 0.1673, 0.6009], ["Si", 0.4981, 0.5014, 0.6007], ["Si", 0.669, 0.831, 0.599], ["Si", 0.4942, 0.9951, 0.6037], ["Si", 0.6709, 0.3471, 0.6055], ["Si", 0.8361, 0.6659, 0.6038], ["Si", 0.8306, 0.1642, 0.6035], ["C", 0.1626, 0.6702, 0.5855], ["C", 0.3332, 0.9975, 0.5875], ["C", 0.175, 0.1697, 0.5871], ["C", 0.3297, 0.5042, 0.5894], ["C", 0.4994, 0.8341, 0.5887], ["C", 0.5038, 0.3376, 0.5872], ["C", 0.6672, 0.6643, 0.5875], ["C", 0.8358, 0.0028, 0.5879], ["C", 0.6629, 0.1683, 0.5921], ["C", 0.8386, 0.4997, 0.5892], ["C", 0.9945, 0.8332, 0.5866], ["C", 0.0, 0.3303, 0.5898], ["Si", 0.165, 0.6666, 0.5456], ["Si", 0.3339, 0.9996, 0.5463], ["Si", 0.1687, 0.1678, 0.5463], ["Si", 0.3321, 0.5005, 0.547], ["Si", 0.4991, 0.8337, 0.5466], ["Si", 0.5014, 0.3343, 0.5465], ["Si", 0.6673, 0.6656, 0.5465], ["Si", 0.8342, 0.0012, 0.5465], ["Si", 0.6655, 0.1674, 0.5481], ["Si", 0.8344, 0.4997, 0.5476], ["Si", 0.9985, 0.8324, 0.546], ["Si", 0.9995, 0.333, 0.5475], ["C", 0.1667, 0.5, 0.5329], ["C", 0.3333, 0.8333, 0.5329], ["C", 0.1667, 1.0, 0.5329], ["C", 0.3333, 0.3333, 0.5329], ["C", 0.5, 0.6667, 0.5329], ["C", 0.5, 0.1667, 0.5329], ["C", 0.6667, 0.5, 0.5329], ["C", 0.8333, 0.8333, 0.5329], ["C", 0.6667, 1.0, 0.5329], ["C", 0.8333, 0.3333, 0.5329], ["C", 0.0, 0.6667, 0.5329], ["C", 0.0, 0.1667, 0.5329], ["Si", 0.1667, 0.5, 0.4913], ["Si", 0.3333, 0.8333, 0.4913], ["Si", 0.1667, 1.0, 0.4913], ["Si", 0.3333, 0.3333, 0.4913], ["Si", 0.5, 0.6667, 0.4913], ["Si", 0.5, 0.1667, 0.4913], ["Si", 0.6667, 0.5, 0.4913], ["Si", 0.8333, 0.8333, 0.4913], ["Si", 0.6667, 1.0, 0.4913], ["Si", 0.8333, 0.3333, 0.4913], ["Si", 0.0, 0.6667, 0.4913], ["Si", 0.0, 0.1667, 0.4913], ["C", 0.1667, 0.6667, 0.4775], ["C", 0.3333, 0.0, 0.4775], ["C", 0.1667, 0.1667, 0.4775], ["C", 0.3333, 0.5, 0.4775], ["C", 0.5, 0.8333, 0.4775], ["C", 0.5, 0.3333, 0.4775], ["C", 0.6667, 0.6667, 0.4775], ["C", 0.8333, 0.0, 0.4775], ["C", 0.6667, 0.1667, 0.4775], ["C", 0.8333, 0.5, 0.4775], ["C", 0.0, 0.8333, 0.4775], ["C", 0.0, 0.3333, 0.4775], ["Si", 0.1667, 0.6667, 0.436], ["Si", 0.3333, 0.0, 0.436], ["Si", 0.1667, 0.1667, 0.436], ["Si", 0.3333, 0.5, 0.436], ["Si", 0.5, 0.8333, 0.436], ["Si", 0.5, 0.3333, 0.436], ["Si", 0.6667, 0.6667, 0.436], ["Si", 0.8333, 0.0, 0.436], ["Si", 0.6667, 0.1667, 0.436], ["Si", 0.8333, 0.5, 0.436], ["Si", 0.0, 0.8333, 0.436], ["Si", 0.0, 0.3333, 0.436], ["C", 1.0, 0.5, 0.4223], ["C", 0.1667, 0.8333, 0.4223], ["C", 0.0, 0.0, 0.4223], ["C", 0.1667, 0.3333, 0.4223], ["C", 0.3333, 0.6667, 0.4223], ["C", 0.3333, 0.1667, 0.4223], ["C", 0.5, 0.5, 0.4223], ["C", 0.6667, 0.8333, 0.4223], ["C", 0.5, 1.0, 0.4223], ["C", 0.6667, 0.3333, 0.4223], ["C", 0.8333, 0.6667, 0.4223], ["C", 0.8333, 0.1667, 0.4223], ["Si", 1.0, 0.5, 0.3807], ["Si", 0.1667, 0.8333, 0.3807], ["Si", 0.0, 0.0, 0.3807], ["Si", 0.1667, 0.3333, 0.3807], ["Si", 0.3333, 0.6667, 0.3807], ["Si", 0.3333, 0.1667, 0.3807], ["Si", 0.5, 0.5, 0.3807], ["Si", 0.6667, 0.8333, 0.3807], ["Si", 0.5, 1.0, 0.3807], ["Si", 0.6667, 0.3333, 0.3807], ["Si", 0.8333, 0.6667, 0.3807], ["Si", 0.8333, 0.1667, 0.3807], ["C", 0.1667, 0.6667, 0.3669], ["C", 0.3333, 0.0, 0.3669], ["C", 0.1667, 0.1667, 0.3669], ["C", 0.3333, 0.5, 0.3669], ["C", 0.5, 0.8333, 0.3669], ["C", 0.5, 0.3333, 0.3669], ["C", 0.6667, 0.6667, 0.3669], ["C", 0.8333, 0.0, 0.3669], ["C", 0.6667, 0.1667, 0.3669], ["C", 0.8333, 0.5, 0.3669], ["C", 0.0, 0.8333, 0.3669], ["C", 0.0, 0.3333, 0.3669], ["H", 0.1667, 0.6667, 0.3434], ["H", 0.3333, 0.0, 0.3434], ["H", 0.1667, 0.1667, 0.3434], ["H", 0.3333, 0.5, 0.3434], ["H", 0.5, 0.8333, 0.3434], ["H", 0.5, 0.3333, 0.3434], ["H", 0.6667, 0.6667, 0.3434], ["H", 0.8333, 0.0, 0.3434], ["H", 0.6667, 0.1667, 0.3434], ["H", 0.8333, 0.5, 0.3434], ["H", 0.0, 0.8333, 0.3434], ["H", 0.0, 0.3333, 0.3434], ["Si", 0.999, 0.5056, 0.0021], ["Si", 0.162, 0.8263, 0.9969], ["Si", 0.0029, 0.0011, 0.0017], ["Si", 0.1611, 0.3344, 0.9981], ["Si", 0.3319, 0.664, 0.0015], ["Si", 0.3221, 0.1684, 0.9976], ["Si", 0.5118, 0.4997, 0.9988], ["Si", 0.6551, 0.8399, 0.0002], ["Si", 0.4964, 0.0014, 0.0074], ["Si", 0.6749, 0.339, 0.998], ["Si", 0.8296, 0.6831, 0.0003], ["Si", 0.8322, 0.161, 0.0009], ["C", 0.1677, 0.6682, 0.0143], ["C", 0.3266, 0.0001, 0.0103], ["C", 0.1641, 0.171, 0.0143], ["C", 0.3355, 0.497, 0.0116], ["C", 0.4924, 0.8335, 0.0166], ["C", 0.4989, 0.3268, 0.0115], ["C", 0.6604, 0.6735, 0.0142], ["C", 0.8308, 0.9962, 0.0139], ["C", 0.6674, 0.1685, 0.013], ["C", 0.8302, 0.5082, 0.0134], ["C", 0.0033, 0.8342, 0.014], ["C", 0.9948, 0.3334, 0.0134], ["Si", 0.1666, 0.6673, 0.0556], ["Si", 0.3308, 0.9995, 0.0552], ["Si", 0.1667, 0.1684, 0.0554], ["Si", 0.3338, 0.4988, 0.0544], ["Si", 0.4991, 0.8327, 0.0572], ["Si", 0.4996, 0.3323, 0.0544], ["Si", 0.6654, 0.6679, 0.0554], ["Si", 0.8331, 0.9988, 0.0556], ["Si", 0.6676, 0.168, 0.0559], ["Si", 0.8321, 0.5019, 0.0551], ["Si", 0.0006, 0.8325, 0.0554], ["Si", 0.9995, 0.333, 0.0552], ["C", 0.1667, 0.5, 0.069], ["C", 0.3333, 0.8333, 0.069], ["C", 0.1667, 1.0, 0.069], ["C", 0.3333, 0.3333, 0.069], ["C", 0.5, 0.6667, 0.069], ["C", 0.5, 0.1667, 0.069], ["C", 0.6667, 0.5, 0.069], ["C", 0.8333, 0.8333, 0.069], ["C", 0.6667, 1.0, 0.069], ["C", 0.8333, 0.3333, 0.069], ["C", 0.0, 0.6667, 0.069], ["C", 0.0, 0.1667, 0.069], ["Si", 0.1667, 0.5, 0.1106], ["Si", 0.3333, 0.8333, 0.1106], ["Si", 0.1667, 1.0, 0.1106], ["Si", 0.3333, 0.3333, 0.1106], ["Si", 0.5, 0.6667, 0.1106], ["Si", 0.5, 0.1667, 0.1106], ["Si", 0.6667, 0.5, 0.1106], ["Si", 0.8333, 0.8333, 0.1106], ["Si", 0.6667, 1.0, 0.1106], ["Si", 0.8333, 0.3333, 0.1106], ["Si", 0.0, 0.6667, 0.1106], ["Si", 0.0, 0.1667, 0.1106], ["C", 0.1667, 0.6667, 0.1245], ["C", 0.3333, 0.0, 0.1245], ["C", 0.1667, 0.1667, 0.1245], ["C", 0.3333, 0.5, 0.1245], ["C", 0.5, 0.8333, 0.1245], ["C", 0.5, 0.3333, 0.1245], ["C", 0.6667, 0.6667, 0.1245], ["C", 0.8333, 0.0, 0.1245], ["C", 0.6667, 0.1667, 0.1245], ["C", 0.8333, 0.5, 0.1245], ["C", 0.0, 0.8333, 0.1245], ["C", 0.0, 0.3333, 0.1245], ["Si", 0.1667, 0.6667, 0.1659], ["Si", 0.3333, 0.0, 0.1659], ["Si", 0.1667, 0.1667, 0.1659], ["Si", 0.3333, 0.5, 0.1659], ["Si", 0.5, 0.8333, 0.1659], ["Si", 0.5, 0.3333, 0.1659], ["Si", 0.6667, 0.6667, 0.1659], ["Si", 0.8333, 0.0, 0.1659], ["Si", 0.6667, 0.1667, 0.1659], ["Si", 0.8333, 0.5, 0.1659], ["Si", 0.0, 0.8333, 0.1659], ["Si", 0.0, 0.3333, 0.1659], ["C", 1.0, 0.5, 0.1796], ["C", 0.1667, 0.8333, 0.1796], ["C", 0.0, 0.0, 0.1796], ["C", 0.1667, 0.3333, 0.1796], ["C", 0.3333, 0.6667, 0.1796], ["C", 0.3333, 0.1667, 0.1796], ["C", 0.5, 0.5, 0.1796], ["C", 0.6667, 0.8333, 0.1796], ["C", 0.5, 1.0, 0.1796], ["C", 0.6667, 0.3333, 0.1796], ["C", 0.8333, 0.6667, 0.1796], ["C", 0.8333, 0.1667, 0.1796], ["Si", 1.0, 0.5, 0.2212], ["Si", 0.1667, 0.8333, 0.2212], ["Si", 0.0, 0.0, 0.2212], ["Si", 0.1667, 0.3333, 0.2212], ["Si", 0.3333, 0.6667, 0.2212], ["Si", 0.3333, 0.1667, 0.2212], ["Si", 0.5, 0.5, 0.2212], ["Si", 0.6667, 0.8333, 0.2212], ["Si", 0.5, 1.0, 0.2212], ["Si", 0.6667, 0.3333, 0.2212], ["Si", 0.8333, 0.6667, 0.2212], ["Si", 0.8333, 0.1667, 0.2212], ["C", 0.1667, 0.6667, 0.2351], ["C", 0.3333, 0.0, 0.2351], ["C", 0.1667, 0.1667, 0.2351], ["C", 0.3333, 0.5, 0.2351], ["C", 0.5, 0.8333, 0.2351], ["C", 0.5, 0.3333, 0.2351], ["C", 0.6667, 0.6667, 0.2351], ["C", 0.8333, 0.0, 0.2351], ["C", 0.6667, 0.1667, 0.2351], ["C", 0.8333, 0.5, 0.2351], ["C", 0.0, 0.8333, 0.2351], ["C", 0.0, 0.3333, 0.2351], ["H", 0.1667, 0.6667, 0.2586], ["H", 0.3333, 0.0, 0.2586], ["H", 0.1667, 0.1667, 0.2586], ["H", 0.3333, 0.5, 0.2586], ["H", 0.5, 0.8333, 0.2586], ["H", 0.5, 0.3333, 0.2586], ["H", 0.6667, 0.6667, 0.2586], ["H", 0.8333, 0.0, 0.2586], ["H", 0.6667, 0.1667, 0.2586], ["H", 0.8333, 0.5, 0.2586], ["H", 0.0, 0.8333, 0.2586], ["H", 0.0, 0.3333, 0.2586], ["N", 0.9463, 0.5932, 0.9224], ["B", 0.2493, 0.5181, 0.783], ["B", 0.7277, 0.0391, 0.8092], ["N", 0.7371, 0.2986, 0.7161], ["O", 0.3543, 0.1148, 0.7728], ["N", 0.3973, 0.4267, 0.7317], ["B", 0.0984, 0.6786, 0.7351], ["B", 0.0522, 0.3278, 0.9417], ["N", 0.1962, 0.4469, 0.7565], ["N", 0.6819, 0.2972, 0.7687], ["B", 0.3028, 0.4905, 0.7336], ["N", 0.811, 0.2921, 0.8668], ["N", 0.0045, 0.5264, 0.9653], ["B", 0.655, 0.8225, 0.6624], ["B", 0.3242, 0.6204, 0.8211], ["B", 0.9717, 0.0363, 0.9053], ["B", 0.9809, 0.7174, 0.7887], ["B", 0.0375, 0.404, 0.746], ["B", 0.8864, 0.7117, 0.7542], ["O", 0.4895, 0.8205, 0.7418], ["O", 0.4309, 0.9488, 0.7852], ["N", 0.8182, 0.7371, 0.9637], ["N", 0.2018, 0.3281, 0.6962], ["N", 0.7517, 0.9712, 0.835], ["B", 0.1431, 0.1065, 0.9483], ["B", 0.2796, 0.8282, 0.6433], ["N", 0.8487, 0.7384, 0.7261], ["B", 0.2685, 0.9005, 0.9365], ["B", 0.6306, 0.216, 0.7397], ["N", 0.1352, 0.4902, 0.6706], ["O", 0.2983, 0.3449, 0.8501], ["O", 0.4788, 0.4783, 0.6363], ["O", 0.8106, 0.1331, 0.9651], ["O", 0.2834, 0.1613, 0.9616], ["B", 0.1442, 0.8981, 0.7036], ["N", 0.4077, 0.9043, 0.9379], ["Si", 0.9254, 0.2594, 0.8844], ["B", 0.6883, 0.8437, 0.816], ["O", 0.0415, 0.1835, 0.8272], ["B", 0.7898, 0.9628, 0.865], ["O", 0.0053, 0.9377, 0.8411], ["B", 0.4566, 0.8718, 0.6746], ["B", 0.7989, 0.286, 0.7823], ["N", 0.3321, 0.3056, 0.7949], ["B", 0.4272, 0.7945, 0.8636], ["B", 0.7058, 0.0171, 0.9497], ["N", 0.7504, 0.0909, 0.6937], ["N", 0.5847, 0.3983, 0.916], ["B", 0.6862, 0.6368, 0.9491], ["Si", 0.1515, 0.3405, 0.841], ["N", 0.0647, 0.5271, 0.724], ["Si", 0.4974, 0.3498, 0.6524], ["B", 0.5868, 0.5199, 0.9029], ["N", 0.3681, 0.6622, 0.7918], ["O", 0.3535, 0.6874, 0.9657], ["B", 0.9188, 0.5914, 0.8929], ["B", 0.5523, 0.5162, 0.7269], ["N", 0.392, 0.1757, 0.6378], ["B", 0.0456, 0.2375, 0.7029], ["B", 0.0444, 0.6561, 0.9481], ["B", 0.762, 0.9676, 0.7029], ["N", 0.5159, 0.7755, 0.6758], ["B", 0.7485, 0.7887, 0.9044], ["O", 0.4444, 0.3563, 0.6853], ["N", 0.7036, 0.3496, 0.9589], ["B", 0.5034, 0.2577, 0.9029], ["B", 0.068, 0.1487, 0.651], ["N", 0.6104, 0.8778, 0.9637], ["N", 0.59, 0.6538, 0.7139], ["Si", 0.5223, 0.0029, 0.9088], ["N", 0.4108, 0.6765, 0.848], ["O", 0.2467, 0.7611, 0.7442], ["O", 0.9323, 0.4547, 0.8247], ["N", 0.1598, 0.8517, 0.6377], ["N", 0.1601, 0.2967, 0.6403], ["O", 0.6718, 0.8243, 0.6338], ["B", 0.6543, 0.4138, 0.764], ["O", 0.7601, 0.9093, 0.7291], ["B", 0.344, 0.3544, 0.7042], ["O", 0.1034, 0.9561, 0.6807], ["O", 0.4554, 0.1224, 0.6846], ["N", 0.7056, 0.8116, 0.8761], ["O", 0.0724, 0.7795, 0.8122], ["N", 0.3689, 0.2268, 0.888], ["B", 0.3898, 0.3561, 0.8716], ["O", 0.5459, 0.1625, 0.9078], ["O", 0.8127, 0.1454, 0.6396], ["O", 0.7747, 0.8841, 0.6797], ["B", 0.9074, 0.6767, 0.7041], ["N", 0.3868, 0.8794, 0.6995], ["O", 0.2587, 0.986, 0.9143], ["N", 0.6531, 0.6945, 0.8214], ["N", 0.1533, 0.0473, 0.8054], ["N", 0.4377, 0.9555, 0.6456], ["N", 0.8789, 0.8957, 0.9188], ["N", 0.8786, 0.5588, 0.8662], ["B", 0.6159, 0.4074, 0.9469], ["N", 0.5789, 0.5031, 0.9638], ["B", 0.2476, 0.1073, 0.9043], ["Si", 0.4858, 0.8346, 0.7767], ["N", 0.5009, 0.0872, 0.7374], ["B", 0.0914, 0.929, 0.6518], ["B", 0.7346, 0.4298, 0.7116], ["B", 0.909, 0.8746, 0.9488], ["B", 0.3597, 0.7837, 0.7263], ["B", 0.133, 0.5622, 0.6441], ["N", 0.6477, 0.4574, 0.7343], ["Si", 0.5751, 0.6628, 0.8554], ["B", 0.2799, 0.1545, 0.7908], ["N", 0.8069, 0.5402, 0.6888], ["Si", 0.8745, 0.419, 0.94], ["N", 0.6627, 0.6533, 0.9189], ["N", 0.2722, 0.6918, 0.6372], ["N", 0.4605, 0.9081, 0.8782], ["B", 0.4781, 0.6788, 0.7003], ["N", 0.9031, 0.0816, 0.8832], ["B", 0.4556, 0.8188, 0.955], ["O", 0.7629, 0.1728, 0.8016], ["N", 0.8474, 0.6627, 0.6401], ["N", 0.0179, 0.9995, 0.9643], ["B", 0.1711, 0.3781, 0.6673], ["B", 0.1664, 0.5471, 0.7018], ["B", 0.401, 0.0236, 0.7101], ["N", 0.0396, 0.0154, 0.6364], ["N", 0.1249, 0.1172, 0.9165], ["B", 0.4234, 0.0436, 0.7659], ["N", 0.6534, 0.9047, 0.7911], ["B", 0.7343, 0.7696, 0.7218], ["N", 0.9841, 0.1505, 0.6764], ["N", 0.9551, 0.3819, 0.7761], ["N", 0.1763, 0.4762, 0.8144], ["N", 0.6135, 0.4845, 0.7883], ["B", 0.0834, 0.9072, 0.8197], ["O", 0.6796, 0.034, 0.9212], ["N", 0.9991, 0.6774, 0.7598], ["B", 0.0641, 0.07, 0.8256], ["N", 0.9514, 0.3254, 0.9221], ["B", 0.7846, 0.5356, 0.6567], ["N", 0.9628, 0.2675, 0.7238], ["B", 0.8708, 0.4293, 0.8536], ["B", 0.4254, 0.0856, 0.6568], ["B", 0.4679, 0.3971, 0.7931], ["N", 0.1406, 0.3263, 0.9611], ["B", 0.8201, 0.2256, 0.7119], ["N", 0.5178, 0.5029, 0.8748], ["B", 0.0147, 0.4413, 0.8045], ["N", 0.6707, 0.3878, 0.6435], ["B", 0.7048, 0.6331, 0.7988], ["N", 0.0641, 0.7452, 0.707], ["N", 0.1497, 0.8041, 0.9574], ["B", 0.8446, 0.1282, 0.6679], ["N", 0.3269, 0.6099, 0.7121], ["O", 0.0915, 0.3688, 0.8709], ["O", 0.2594, 0.9979, 0.7191], ["N", 0.842, 0.7202, 0.7844]]}, "structure_after_r2scan": {"lattice_angstrom": [[9.228, 5.328, 0.0], [-9.228, 5.328, 0.0], [0.0, 0.0, 45.526]], "sites_fractional": [["Si", 0.0118, 0.5037, 0.6035], ["Si", 0.1607, 0.8335, 0.5996], ["Si", 0.009, 0.0021, 0.6004], ["Si", 0.1704, 0.3287, 0.603], ["Si", 0.3272, 0.6717, 0.601], ["Si", 0.3449, 0.166, 0.6011], ["Si", 0.4992, 0.5001, 0.6007], ["Si", 0.6706, 0.8297, 0.5991], ["Si", 0.4964, 0.9943, 0.6038], ["Si", 0.6726, 0.3456, 0.6052], ["Si", 0.8378, 0.6648, 0.6037], ["Si", 0.834, 0.1631, 0.6038], ["C", 0.1649, 0.6693, 0.5856], ["C", 0.3353, 0.9966, 0.5874], ["C", 0.1762, 0.1694, 0.5874], ["C", 0.3312, 0.503, 0.5895], ["C", 0.5015, 0.8335, 0.5889], ["C", 0.5051, 0.3365, 0.5872], ["C", 0.6684, 0.6628, 0.5875], ["C", 0.8374, 0.0016, 0.5881], ["C", 0.6658, 0.1677, 0.5925], ["C", 0.8401, 0.4992, 0.5891], ["C", 0.997, 0.8326, 0.587], ["C", 0.0017, 0.3294, 0.5898], ["Si", 0.1652, 0.6666, 0.5457], ["Si", 0.3341, 0.9995, 0.5464], ["Si", 0.1688, 0.1678, 0.5465], ["Si", 0.3321, 0.5002, 0.5471], ["Si", 0.4993, 0.8335, 0.5467], ["Si", 0.5015, 0.3341, 0.5465], ["Si", 0.6675, 0.6651, 0.5465], ["Si", 0.8348, 0.0011, 0.5467], ["Si", 0.666, 0.1672, 0.5482], ["Si", 0.8346, 0.4994, 0.5476], ["Si", 0.9989, 0.8324, 0.5463], ["Si", 0.9998, 0.3325, 0.5476], ["C", 0.1667, 0.5, 0.5329], ["C", 0.3333, 0.8333, 0.5329], ["C", 0.1667, 1.0, 0.5329], ["C", 0.3333, 0.3333, 0.5329], ["C", 0.5, 0.6667, 0.5329], ["C", 0.5, 0.1667, 0.5329], ["C", 0.6667, 0.5, 0.5329], ["C", 0.8333, 0.8333, 0.5329], ["C", 0.6667, 1.0, 0.5329], ["C", 0.8333, 0.3333, 0.5329], ["C", 0.0, 0.6667, 0.5329], ["C", 0.0, 0.1667, 0.5329], ["Si", 0.1667, 0.5, 0.4913], ["Si", 0.3333, 0.8333, 0.4913], ["Si", 0.1667, 1.0, 0.4913], ["Si", 0.3333, 0.3333, 0.4913], ["Si", 0.5, 0.6667, 0.4913], ["Si", 0.5, 0.1667, 0.4913], ["Si", 0.6667, 0.5, 0.4913], ["Si", 0.8333, 0.8333, 0.4913], ["Si", 0.6667, 1.0, 0.4913], ["Si", 0.8333, 0.3333, 0.4913], ["Si", 0.0, 0.6667, 0.4913], ["Si", 0.0, 0.1667, 0.4913], ["C", 0.1667, 0.6667, 0.4775], ["C", 0.3333, 0.0, 0.4775], ["C", 0.1667, 0.1667, 0.4775], ["C", 0.3333, 0.5, 0.4775], ["C", 0.5, 0.8333, 0.4775], ["C", 0.5, 0.3333, 0.4775], ["C", 0.6667, 0.6667, 0.4775], ["C", 0.8333, 0.0, 0.4775], ["C", 0.6667, 0.1667, 0.4775], ["C", 0.8333, 0.5, 0.4775], ["C", 0.0, 0.8333, 0.4775], ["C", 0.0, 0.3333, 0.4775], ["Si", 0.1667, 0.6667, 0.436], ["Si", 0.3333, 0.0, 0.436], ["Si", 0.1667, 0.1667, 0.436], ["Si", 0.3333, 0.5, 0.436], ["Si", 0.5, 0.8333, 0.436], ["Si", 0.5, 0.3333, 0.436], ["Si", 0.6667, 0.6667, 0.436], ["Si", 0.8333, 0.0, 0.436], ["Si", 0.6667, 0.1667, 0.436], ["Si", 0.8333, 0.5, 0.436], ["Si", 0.0, 0.8333, 0.436], ["Si", 0.0, 0.3333, 0.436], ["C", 1.0, 0.5, 0.4223], ["C", 0.1667, 0.8333, 0.4223], ["C", 0.0, 0.0, 0.4223], ["C", 0.1667, 0.3333, 0.4223], ["C", 0.3333, 0.6667, 0.4223], ["C", 0.3333, 0.1667, 0.4223], ["C", 0.5, 0.5, 0.4223], ["C", 0.6667, 0.8333, 0.4223], ["C", 0.5, 1.0, 0.4223], ["C", 0.6667, 0.3333, 0.4223], ["C", 0.8333, 0.6667, 0.4223], ["C", 0.8333, 0.1667, 0.4223], ["Si", 1.0, 0.5, 0.3807], ["Si", 0.1667, 0.8333, 0.3807], ["Si", 0.0, 0.0, 0.3807], ["Si", 0.1667, 0.3333, 0.3807], ["Si", 0.3333, 0.6667, 0.3807], ["Si", 0.3333, 0.1667, 0.3807], ["Si", 0.5, 0.5, 0.3807], ["Si", 0.6667, 0.8333, 0.3807], ["Si", 0.5, 1.0, 0.3807], ["Si", 0.6667, 0.3333, 0.3807], ["Si", 0.8333, 0.6667, 0.3807], ["Si", 0.8333, 0.1667, 0.3807], ["C", 0.1667, 0.6667, 0.3669], ["C", 0.3333, 0.0, 0.3669], ["C", 0.1667, 0.1667, 0.3669], ["C", 0.3333, 0.5, 0.3669], ["C", 0.5, 0.8333, 0.3669], ["C", 0.5, 0.3333, 0.3669], ["C", 0.6667, 0.6667, 0.3669], ["C", 0.8333, 0.0, 0.3669], ["C", 0.6667, 0.1667, 0.3669], ["C", 0.8333, 0.5, 0.3669], ["C", 0.0, 0.8333, 0.3669], ["C", 0.0, 0.3333, 0.3669], ["H", 0.1667, 0.6667, 0.3434], ["H", 0.3333, 0.0, 0.3434], ["H", 0.1667, 0.1667, 0.3434], ["H", 0.3333, 0.5, 0.3434], ["H", 0.5, 0.8333, 0.3434], ["H", 0.5, 0.3333, 0.3434], ["H", 0.6667, 0.6667, 0.3434], ["H", 0.8333, 0.0, 0.3434], ["H", 0.6667, 0.1667, 0.3434], ["H", 0.8333, 0.5, 0.3434], ["H", 0.0, 0.8333, 0.3434], ["H", 0.0, 0.3333, 0.3434], ["Si", 0.0004, 0.5048, 0.0017], ["Si", 0.1629, 0.8251, 0.9968], ["Si", 0.0044, 0.0007, 0.0015], ["Si", 0.1633, 0.3347, 0.9983], ["Si", 0.3333, 0.6635, 0.0016], ["Si", 0.3234, 0.1676, 0.9977], ["Si", 0.5135, 0.4991, 0.9987], ["Si", 0.6575, 0.8394, 0.0003], ["Si", 0.498, 0.9994, 0.006], ["Si", 0.6767, 0.3388, 0.9977], ["Si", 0.8302, 0.6817, 0.0001], ["Si", 0.834, 0.1609, 0.0008], ["C", 0.1688, 0.6673, 0.0144], ["C", 0.3284, 0.9994, 0.0104], ["C", 0.1656, 0.1707, 0.0145], ["C", 0.3372, 0.4972, 0.012], ["C", 0.4935, 0.8325, 0.0168], ["C", 0.4998, 0.3259, 0.0118], ["C", 0.6615, 0.6726, 0.0146], ["C", 0.8327, 0.9965, 0.0142], ["C", 0.6681, 0.1673, 0.013], ["C", 0.8319, 0.5075, 0.0135], ["C", 0.0042, 0.8337, 0.0142], ["C", 0.9961, 0.3332, 0.0136], ["Si", 0.1666, 0.6671, 0.0554], ["Si", 0.3314, 0.9993, 0.055], ["Si", 0.1669, 0.1683, 0.0552], ["Si", 0.3342, 0.4988, 0.0544], ["Si", 0.4989, 0.8324, 0.0571], ["Si", 0.4996, 0.3318, 0.0542], ["Si", 0.6654, 0.6679, 0.0554], ["Si", 0.8333, 0.9986, 0.0555], ["Si", 0.6672, 0.1674, 0.0557], ["Si", 0.8323, 0.5018, 0.0549], ["Si", 0.0007, 0.8322, 0.0552], ["Si", 0.9995, 0.3328, 0.0551], ["C", 0.1667, 0.5, 0.069], ["C", 0.3333, 0.8333, 0.069], ["C", 0.1667, 1.0, 0.069], ["C", 0.3333, 0.3333, 0.069], ["C", 0.5, 0.6667, 0.069], ["C", 0.5, 0.1667, 0.069], ["C", 0.6667, 0.5, 0.069], ["C", 0.8333, 0.8333, 0.069], ["C", 0.6667, 1.0, 0.069], ["C", 0.8333, 0.3333, 0.069], ["C", 0.0, 0.6667, 0.069], ["C", 0.0, 0.1667, 0.069], ["Si", 0.1667, 0.5, 0.1106], ["Si", 0.3333, 0.8333, 0.1106], ["Si", 0.1667, 1.0, 0.1106], ["Si", 0.3333, 0.3333, 0.1106], ["Si", 0.5, 0.6667, 0.1106], ["Si", 0.5, 0.1667, 0.1106], ["Si", 0.6667, 0.5, 0.1106], ["Si", 0.8333, 0.8333, 0.1106], ["Si", 0.6667, 1.0, 0.1106], ["Si", 0.8333, 0.3333, 0.1106], ["Si", 0.0, 0.6667, 0.1106], ["Si", 0.0, 0.1667, 0.1106], ["C", 0.1667, 0.6667, 0.1245], ["C", 0.3333, 0.0, 0.1245], ["C", 0.1667, 0.1667, 0.1245], ["C", 0.3333, 0.5, 0.1245], ["C", 0.5, 0.8333, 0.1245], ["C", 0.5, 0.3333, 0.1245], ["C", 0.6667, 0.6667, 0.1245], ["C", 0.8333, 0.0, 0.1245], ["C", 0.6667, 0.1667, 0.1245], ["C", 0.8333, 0.5, 0.1245], ["C", 0.0, 0.8333, 0.1245], ["C", 0.0, 0.3333, 0.1245], ["Si", 0.1667, 0.6667, 0.1659], ["Si", 0.3333, 0.0, 0.1659], ["Si", 0.1667, 0.1667, 0.1659], ["Si", 0.3333, 0.5, 0.1659], ["Si", 0.5, 0.8333, 0.1659], ["Si", 0.5, 0.3333, 0.1659], ["Si", 0.6667, 0.6667, 0.1659], ["Si", 0.8333, 0.0, 0.1659], ["Si", 0.6667, 0.1667, 0.1659], ["Si", 0.8333, 0.5, 0.1659], ["Si", 0.0, 0.8333, 0.1659], ["Si", 0.0, 0.3333, 0.1659], ["C", 1.0, 0.5, 0.1796], ["C", 0.1667, 0.8333, 0.1796], ["C", 0.0, 0.0, 0.1796], ["C", 0.1667, 0.3333, 0.1796], ["C", 0.3333, 0.6667, 0.1796], ["C", 0.3333, 0.1667, 0.1796], ["C", 0.5, 0.5, 0.1796], ["C", 0.6667, 0.8333, 0.1796], ["C", 0.5, 1.0, 0.1796], ["C", 0.6667, 0.3333, 0.1796], ["C", 0.8333, 0.6667, 0.1796], ["C", 0.8333, 0.1667, 0.1796], ["Si", 1.0, 0.5, 0.2212], ["Si", 0.1667, 0.8333, 0.2212], ["Si", 0.0, 0.0, 0.2212], ["Si", 0.1667, 0.3333, 0.2212], ["Si", 0.3333, 0.6667, 0.2212], ["Si", 0.3333, 0.1667, 0.2212], ["Si", 0.5, 0.5, 0.2212], ["Si", 0.6667, 0.8333, 0.2212], ["Si", 0.5, 1.0, 0.2212], ["Si", 0.6667, 0.3333, 0.2212], ["Si", 0.8333, 0.6667, 0.2212], ["Si", 0.8333, 0.1667, 0.2212], ["C", 0.1667, 0.6667, 0.2351], ["C", 0.3333, 0.0, 0.2351], ["C", 0.1667, 0.1667, 0.2351], ["C", 0.3333, 0.5, 0.2351], ["C", 0.5, 0.8333, 0.2351], ["C", 0.5, 0.3333, 0.2351], ["C", 0.6667, 0.6667, 0.2351], ["C", 0.8333, 0.0, 0.2351], ["C", 0.6667, 0.1667, 0.2351], ["C", 0.8333, 0.5, 0.2351], ["C", 0.0, 0.8333, 0.2351], ["C", 0.0, 0.3333, 0.2351], ["H", 0.1667, 0.6667, 0.2586], ["H", 0.3333, 0.0, 0.2586], ["H", 0.1667, 0.1667, 0.2586], ["H", 0.3333, 0.5, 0.2586], ["H", 0.5, 0.8333, 0.2586], ["H", 0.5, 0.3333, 0.2586], ["H", 0.6667, 0.6667, 0.2586], ["H", 0.8333, 0.0, 0.2586], ["H", 0.6667, 0.1667, 0.2586], ["H", 0.8333, 0.5, 0.2586], ["H", 0.0, 0.8333, 0.2586], ["H", 0.0, 0.3333, 0.2586], ["N", 0.9488, 0.5928, 0.922], ["B", 0.2611, 0.5206, 0.7822], ["B", 0.735, 0.0378, 0.8092], ["N", 0.7432, 0.2954, 0.7161], ["O", 0.3597, 0.1076, 0.7746], ["N", 0.4038, 0.4241, 0.7315], ["B", 0.1094, 0.6825, 0.7365], ["B", 0.0606, 0.3295, 0.9414], ["N", 0.2016, 0.446, 0.7555], ["N", 0.6888, 0.2964, 0.7688], ["B", 0.3021, 0.4794, 0.7307], ["N", 0.8181, 0.2993, 0.8685], ["N", 0.0059, 0.5261, 0.965], ["B", 0.664, 0.8236, 0.6622], ["B", 0.3349, 0.6215, 0.8201], ["B", 0.9757, 0.0357, 0.9051], ["B", 0.9947, 0.725, 0.7893], ["B", 0.0397, 0.3932, 0.7473], ["B", 0.8993, 0.7137, 0.7546], ["O", 0.5027, 0.822, 0.7413], ["O", 0.4435, 0.9469, 0.7853], ["N", 0.82, 0.7398, 0.9643], ["N", 0.2068, 0.3415, 0.6989], ["N", 0.7541, 0.97, 0.8357], ["B", 0.1467, 0.1046, 0.9481], ["B", 0.2847, 0.8272, 0.6437], ["N", 0.8583, 0.7337, 0.7262], ["B", 0.2725, 0.902, 0.9367], ["B", 0.6365, 0.2134, 0.7399], ["N", 0.1343, 0.4912, 0.6713], ["O", 0.303, 0.344, 0.85], ["O", 0.4813, 0.4767, 0.6364], ["O", 0.8164, 0.1349, 0.9652], ["O", 0.2867, 0.1612, 0.962], ["B", 0.1503, 0.8923, 0.7039], ["N", 0.4136, 0.9097, 0.9393], ["Si", 0.934, 0.2617, 0.8839], ["B", 0.6986, 0.8443, 0.816], ["O", 0.045, 0.1844, 0.8276], ["B", 0.7936, 0.9624, 0.8652], ["O", 0.0114, 0.9399, 0.8424], ["B", 0.4621, 0.8702, 0.6742], ["B", 0.8037, 0.2834, 0.7827], ["N", 0.3473, 0.3082, 0.7949], ["B", 0.4313, 0.7908, 0.8638], ["B", 0.7117, 0.0183, 0.9497], ["N", 0.7588, 0.0871, 0.6941], ["N", 0.5852, 0.3962, 0.9164], ["B", 0.69, 0.6383, 0.9493], ["Si", 0.1588, 0.3424, 0.8401], ["N", 0.0867, 0.5297, 0.7266], ["Si", 0.4993, 0.3476, 0.6521], ["B", 0.5881, 0.5191, 0.9032], ["N", 0.3819, 0.6602, 0.7909], ["O", 0.3592, 0.6891, 0.9661], ["B", 0.9229, 0.5961, 0.8923], ["B", 0.5583, 0.513, 0.7264], ["N", 0.3964, 0.1738, 0.6377], ["B", 0.0505, 0.2362, 0.7041], ["B", 0.0464, 0.6555, 0.9477], ["B", 0.7716, 0.964, 0.7029], ["N", 0.526, 0.7779, 0.6756], ["B", 0.7524, 0.7877, 0.9045], ["O", 0.4399, 0.3484, 0.6844], ["N", 0.7076, 0.3494, 0.9588], ["B", 0.5075, 0.2566, 0.9026], ["B", 0.0767, 0.1494, 0.6519], ["N", 0.6147, 0.8811, 0.9645], ["N", 0.5996, 0.6511, 0.7131], ["Si", 0.5257, 0.0019, 0.9091], ["N", 0.4191, 0.6772, 0.8473], ["O", 0.2585, 0.7568, 0.7445], ["O", 0.9449, 0.4564, 0.8259], ["N", 0.1645, 0.8506, 0.6382], ["N", 0.1642, 0.2986, 0.6413], ["O", 0.6773, 0.8186, 0.6336], ["B", 0.6635, 0.4141, 0.7633], ["O", 0.7712, 0.9048, 0.7289], ["B", 0.3487, 0.3507, 0.7045], ["O", 0.101, 0.9447, 0.6816], ["O", 0.4589, 0.12, 0.6848], ["N", 0.7096, 0.8114, 0.8766], ["O", 0.0841, 0.7851, 0.8132], ["N", 0.3733, 0.2267, 0.888], ["B", 0.3954, 0.3565, 0.8712], ["O", 0.5504, 0.1619, 0.908], ["O", 0.8256, 0.1462, 0.6401], ["O", 0.7845, 0.8844, 0.679], ["B", 0.9147, 0.6713, 0.7046], ["N", 0.3935, 0.8773, 0.6995], ["O", 0.2646, 0.9874, 0.9146], ["N", 0.6656, 0.6957, 0.8216], ["N", 0.1655, 0.0534, 0.8077], ["N", 0.4421, 0.9541, 0.6455], ["N", 0.8833, 0.895, 0.9189], ["N", 0.878, 0.5602, 0.866], ["B", 0.6188, 0.4047, 0.9467], ["N", 0.5881, 0.5035, 0.9647], ["B", 0.253, 0.1083, 0.9039], ["Si", 0.5004, 0.8356, 0.7759], ["N", 0.5064, 0.0857, 0.7376], ["B", 0.0953, 0.9262, 0.6524], ["B", 0.738, 0.4241, 0.7113], ["B", 0.9127, 0.8758, 0.9487], ["B", 0.3719, 0.7801, 0.7257], ["B", 0.1346, 0.5615, 0.644], ["N", 0.6505, 0.4513, 0.7335], ["Si", 0.5832, 0.6635, 0.8551], ["B", 0.2906, 0.1554, 0.7919], ["N", 0.8164, 0.5363, 0.6887], ["Si", 0.8787, 0.418, 0.939], ["N", 0.6661, 0.6525, 0.9193], ["N", 0.2745, 0.6896, 0.6375], ["N", 0.4612, 0.9008, 0.8797], ["B", 0.4898, 0.6796, 0.6996], ["N", 0.9071, 0.0823, 0.8836], ["B", 0.4602, 0.822, 0.9556], ["O", 0.7691, 0.1718, 0.8021], ["N", 0.8528, 0.6605, 0.6404], ["N", 0.0215, 0.0003, 0.9644], ["B", 0.17, 0.3797, 0.668], ["B", 0.1844, 0.5509, 0.7014], ["B", 0.4068, 0.0209, 0.7103], ["N", 0.0476, 0.0166, 0.6371], ["N", 0.1292, 0.1155, 0.9165], ["B", 0.4319, 0.0416, 0.7663], ["N", 0.6668, 0.9048, 0.7909], ["B", 0.7435, 0.765, 0.7217], ["N", 0.9947, 0.1489, 0.6778], ["N", 0.9614, 0.3787, 0.777], ["N", 0.186, 0.4786, 0.8136], ["N", 0.6282, 0.4898, 0.7877], ["B", 0.0915, 0.9114, 0.8208], ["O", 0.6836, 0.0336, 0.9215], ["N", 0.0121, 0.68, 0.7609], ["B", 0.0716, 0.073, 0.8267], ["N", 0.9593, 0.3261, 0.9221], ["B", 0.7897, 0.5319, 0.657], ["N", 0.9649, 0.2629, 0.7252], ["B", 0.8774, 0.433, 0.8537], ["B", 0.4302, 0.0842, 0.6568], ["B", 0.4831, 0.4004, 0.7929], ["N", 0.1469, 0.3303, 0.9617], ["B", 0.823, 0.2198, 0.7123], ["N", 0.5226, 0.5029, 0.875], ["B", 0.0227, 0.4403, 0.8048], ["N", 0.6734, 0.3877, 0.6434], ["B", 0.7181, 0.6373, 0.7984], ["N", 0.0716, 0.7373, 0.7079], ["N", 0.153, 0.8031, 0.9575], ["B", 0.8545, 0.125, 0.6684], ["N", 0.3388, 0.6138, 0.7116], ["O", 0.0987, 0.371, 0.8704], ["O", 0.2642, 0.993, 0.7193], ["N", 0.8561, 0.7275, 0.7847]]}, "definitions": "The barrier for holes is the channel's valence edge less the insulator's, and that for electrons is the insulator's conduction edge less the channel's. By our own rule, the glass's valence edge passes over one filled level for every 20 anions, which in oxides usually puts it 0.2 to 0.7 eV under the highest, and with nitrogen can put it further. Its conduction edge passes over up to as many empty levels that are spread over fewer than ten atoms.", "notes_on_the_results": {"why_null": "Most of this design's stacks have no gap, so charge can cross their interfaces and pin the line-up. The mean barriers are left null, as are those of each stack with no gap."}, "run_times": ["r²SCAN and HSE06 on the channel's crystal (8 atoms): 8 s on 16 vCPUs (Intel Xeon).", "melt, quench and vibrations of the glass with PET-MAD, 6 runs (146 atoms): 2,178 to 2,902 s each on 4 vCPUs (AMD EPYC).", "r²SCAN relaxation of the glass in the DFT code, 5 runs (146 atoms): 243 to 672 s each on 16 vCPUs (Intel Xeon).", "levels of the glass in the DFT code, once with HSE06 and twice with dielectric-dependent PBE0, 5 runs (146 atoms): 299 to 509 s each on 16 vCPUs (Intel Xeon).", "r²SCAN relaxation of the glass in the DFT code, with no result: 959 s on 16 vCPUs (Intel Xeon).", "melt and quench of the insulator on the channel with PET-MAD, 10 runs (323 atoms): 762 to 2,171 s each on 16 vCPUs (AMD EPYC, Intel Xeon).", "r²SCAN relaxation of the stack in the DFT code, 10 runs (419 atoms): 166 to 948 s each on 16 vCPUs (Intel Xeon)."]}